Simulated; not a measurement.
{"formula": "Ba2PtPuO6", "space_group": "C2/m", "property": "magnetic ground state among collinear orders", "method": {"name": "r²SCAN+U (U = 1 eV on Pu)", "program": "dft", "known_error": "Our tests don't give its error for the magnetic order of a compound of Np or Pu, and it can choose the wrong order, or give one to a crystal that really has none."}, "notes": ["The moments are spins alone, and a site's is that within a sphere whose radius is about 0.4 of its atom's shortest bond.", "A label such as O1 counts that element's sites, in the structure's order.", "The values with spin–orbit coupling rest on a further run, with no atom moved and the spins started along c. All the others leave it out. A small change in an actinide's spin doesn't show that the coupling matters little.", "The polarisation is averaged over about 0.1 eV.", "The moments on plutonium are the spins alone, without the orbital moment, which opposes the spin and is usually as large or larger. The real moments on plutonium, and their order, may be quite different, or they may vanish.", "The magnetic orders were compared without spin–orbit coupling, which is strong on Pt, and can change which is lowest."], "caution": "Some of these results are doubtful; see the notes after them.", "values": {"magnetic_order": "ferrimagnetic", "kind_of_order_is_decided_in_this_method": false, "net_moment_μB_per_formula_unit": 2.0, "magnetisation_T": 0.14, "site_moments_μB": {"Pt": -0.37, "Pu": 2.63, "O1": -0.15, "O2": -0.12}, "spin_polarisation_at_fermi_level_percent": 100, "whole_band_gap_of_the_insulating_spin_eV": 2.58, "with_spin_orbit": {"sizes_of_spin_moments_μB": {"Pt": 0.3, "Pu": 2.44, "O": 0.11}, "net_spin_moment_μB_per_formula_unit": 1.98}, "without_it_on_the_same_k_points": {"sizes_of_spin_moments_μB": {"Pt": 0.37, "Pu": 2.63, "O": 0.13}, "net_spin_moment_μB_per_formula_unit": 2.0}, "list_of_orders": [{"order": "the ground state's order (spins opposed in all of the Pt–Pu pairs at 3.97 Å, all at 5.28 Å and none of the Pt–Pt pairs at 5.40 Å)", "energy_meV_per_magnetic_atom": 0}, {"order": "spins opposed in all of the Pt–Pu pairs at 3.97 Å, none at 5.28 Å and none of the Pt–Pt pairs at 5.40 Å", "energy_meV_per_magnetic_atom": 0.5}, {"order": "spins opposed in half of the Pt–Pu pairs at 3.97 Å, all at 5.28 Å and all of the Pt–Pt pairs at 5.40 Å", "energy_meV_per_magnetic_atom": 32}]}, "structure": {"cell": {"a": 11.457, "b": 5.834, "c": 5.395, "beta": 113.22}, "sites": [["Ba", "4i", 0.2315, 0, 0.709], ["Pt", "2a", 0, 0, 0], ["Pu", "2d", 0, 0.5, 0.5], ["O", "4i", 0.3233, 0, 0.2466], ["O", "8j", 0.0662, 0.2344, 0.2852]], "relaxed_in": "r²SCAN+U (U = 1 eV on Pu)", "starting_structure": "a calculated one from the Alexandria database"}, "ground_state": {"method": "r²SCAN+U", "program": "dft", "energy_above_hull_meV_per_atom": 72}, "notes_on_the_results": {"notes": ["By their coarse meshes of k-points, the list's energies can be several meV off.", "The crystal lies 72 meV per atom above another structure of this formula, one built by analogy with a form of Ba₂CePtO₆, in space group Fm-3m.", "The magnetic order is undecided, since the lowest states are too close to rank with confidence. One of them has opposed spins and no net moment, and the values are for another. The pairs that O bridges at over 140° are Pt–O–Pu at 3.97 Å (141°), all opposed.", "This is the lowest state found from ten collinear starts. The list's distances and energies, per Pu, are from rougher runs with fewer k-points, on the structure relaxed from parallel spins. Some spins of a parallel start turned over by themselves, so there is no relaxed parallel state to compare with. The list leaves out further states, from +32 up.", "The electrons with a U may settle in several states, and this is the lowest that a search found in this cell.", "It is a half-metal, with its gap in the minority spin.", "The crystal comes out as a metal with its U, which suits insulators: a U favours moments, and an order of charges or orbitals that would open a gap can be missed.", "Spin–orbit coupling takes the ground state's density of states at the Fermi level from 0.08 to 0.11 per eV per atom."]}}